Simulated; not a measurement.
{"formula": "La11Co4In9", "space_group": "P2/m", "property": "relaxed structure and formation energy", "method": {"name": "r²SCAN", "program": "dft", "known_error": "On magnetic metals in our tests, it missed measured formation enthalpies by 0.08 eV per atom and volumes by 2% on average. Its competing phases and elements may have used any of our builds. Put on one zero, their energies agreed within 0.13 meV per atom in nine of ten, but about one magnetic run in fifty ended in another state."}, "notes": ["A learned potential took the relaxation's first steps, and DFT finished it. No distortion of lower symmetry was looked for, except any that an order of spins or orbitals brings, so the crystal may be unstable against one.", "The hull is built from a list of measured and predicted phases of these elements, in the same method. Most of those were relaxed by a learned potential and then loosely by DFT, which in a few left the potential's cell as it was.", "In our tests the cohesive energies of 22 transition metals missed by 0.4 eV per atom on average, and a compound carries its elements' errors in proportion.", "The states at the Fermi level are averaged over about 0.1 eV.", "A label such as La1 counts that element's sites, in the structure's order.", "The formation energy is relative to double hcp La, ferromagnetic fcc Co (lower in r²SCAN than its usual form) and tetragonal In.", "r²SCAN puts the magnetic metals Cr, Fe and Co too low in energy beside many of their compounds, so one that has been made can seem unstable, most of all where that element is among its competing phases. In our tests, the formation energies of CoSb, Co₂P, Zr₂Co, HfCo₂, FeGe, FeSi and Cr₃Si lay about 0.1 to 0.2 eV per atom above measured ones, but those of Pt's alloys with Cr or Fe (CrPt₃, FePt, FePt₃ and Fe₃Pt) lay about as far below.", "r²SCAN can give a metal moments that are too large, or that the real one lacks, and can choose the wrong order."], "values": {"formation_energy_eV_per_atom": -0.457, "energy_above_hull_meV_per_atom": 55, "cohesive_energy_eV_per_atom": 3.95, "band_gap_eV": 0.0, "states_at_fermi_level_per_eV_per_atom": 0.58, "unenhanced_sommerfeld_coefficient_mJ_per_K2_per_mol_of_atoms": 1.38, "density_g_per_cm3": 7.03, "volume_Å3_per_atom": 27.52, "magnetic_order": "ferrimagnetic", "kind_of_order_is_decided_in_this_method": true, "net_moment_μB_per_formula_unit": 1.21, "dimensions_of_bonding": 3, "is_polar": false, "nearest_neighbours_Å": {"La–Co": 2.86, "Co–In": 2.93, "La–In": 3.33}, "neighbours": {"La1": "8 In (4 at 3.38 and 4 at 3.39 Å) and 4 La (2 at 3.64 and 2 at 3.86 Å) [cuboctahedron]", "La2 and La6": "2 Co at 2.86 to 2.96 Å (81 to 85° apart), 6 In at 3.33 to 3.65 Å and 6 La at 3.51 to 4.02 Å", "La3": "8 In at 3.40 to 3.68 Å and 5 La at 3.64 to 3.86 Å", "La4": "4 Co (2 at 3.01 and 2 at 3.06 Å), 6 In (2 at 3.43, 2 at 3.45 and 2 at 3.49 Å) and 6 La at 3.86 to 4.14 Å", "La5": "4 Co (2 at 3.08 and 2 at 3.09 Å), 6 In (2 at 3.43, 2 at 3.44 and 2 at 3.49 Å) and 5 La at 3.86 to 4.00 Å", "Co1": "6 La (2 at 2.96, 2 at 3.06 and 2 at 3.08 Å) and 3 In (1 at 3.11, 1 at 3.13 and 1 at 3.15 Å)", "Co2": "6 La (2 at 2.86, 2 at 3.01 and 2 at 3.09 Å) and 3 In (1 at 2.93, 1 at 3.07 and 1 at 3.40 Å)", "In1": "4 Co (2 at 3.13 and 2 at 3.40 Å) and 8 La (4 at 3.43 and 4 at 3.44 Å)", "In2, In3, In4 and In5": "1 Co at 2.93 to 3.15 Å, 1 In at 3.03 to 3.11 Å and 8 La at 3.33 to 3.68 Å"}, "shortest_distances_of_other_pairs_Å": {"Co–Co": 3.86}, "lowest_mixture_of_other_formulas": [{"formula": "LaIn", "space_group": "I4/mmm", "share_of_atoms": 0.5, "formation_energy_eV_per_atom": -0.66, "structure_is_from": "our own calculations"}, {"formula": "La5In3", "space_group": "I4/mcm", "share_of_atoms": 0.333, "formation_energy_eV_per_atom": -0.547, "structure_is_by_analogy": true}, {"formula": "Co", "share_of_atoms": 0.167}], "energy_above_that_mixture_meV_per_atom": 55}, "structure": {"cell": {"a": 13.534, "b": 3.862, "c": 13.662, "beta": 112.36}, "sites": [["La", "1a", 0, 0, 0], ["La", "2m", 0.0781, 0, 0.4172], ["La", "2m", 0.16, 0, 0.8376], ["La", "2m", 0.3161, 0, 0.3092], ["La", "2m", 0.3787, 0, 0.6304], ["La", "2m", 0.4171, 0, 0.0722], ["Co", "2n", 0.2542, 0.5, 0.4505], ["Co", "2n", 0.4433, 0.5, 0.235], ["In", "1h", 0.5, 0.5, 0.5], ["In", "2n", 0.0836, 0.5, 0.2209], ["In", "2n", 0.1648, 0.5, 0.6327], ["In", "2n", 0.2214, 0.5, 0.0834], ["In", "2n", 0.3653, 0.5, 0.833]], "relaxed_in": "r²SCAN", "before_relaxation": {"source": "a calculated one from the Alexandria database", "space_group": "Cmmm", "cell": {"a": 15.129, "b": 22.428, "c": 3.833}, "sites": [["La", "2a", 0, 0, 0], ["La", "4g", 0.3151, 0, 0], ["La", "4i", 0, 0.1608, 0], ["La", "4i", 0, 0.3754, 0], ["La", "8p", 0.2491, 0.3316, 0], ["Co", "8q", 0.1596, 0.3952, 0.5], ["In", "2c", 0.5, 0, 0.5], ["In", "8q", 0.1003, 0.2653, 0.5], ["In", "8q", 0.1529, 0.0687, 0.5]]}}, "notes_on_the_results": {"notes": ["The crystal's relaxation began in space group Cmmm with 24 atoms in the primitive cell, and didn't keep that symmetry.", "Another structure of this formula, one built by analogy with a form of La₁₁Ni₄In₉, in space group Cmmm, lies 2 meV per atom above the crystal, which counts as a tie, and has nearly the same volume.", "Against the structure on which the magnetic orders were first compared, the lowest one's relaxation shifts atoms by up to 0.14 Å."]}, "run_times": {"relaxation_and_ground_state": ["The learned potential PET-OMat, first guess at the structure, which DFT may not use (24 atoms): 13 s on 4 vCPUs (AMD EPYC).", "r²SCAN single point (24 atoms, 18 k-points, spin-polarised): 2.1 min on 4 vCPUs (Intel Xeon).", "r²SCAN single point, 27 runs: from 22 s (24 atoms, 64 k-points, spin-polarised, light settings) to 3.3 min (96 atoms, 16 k-points, spin-polarised, light settings) on 16 vCPUs, summing to 23 min.", "r²SCAN relaxation, 2 runs (24 atoms, 64 k-points, spin-polarised): 2.0 min (6 steps) and 2.1 min (8 steps) on 16 vCPUs (AMD EPYC).", "r²SCAN single point with band energies (24 atoms, 160 k-points, bands at 132 k-points, spin-polarised): 3.1 min on 16 vCPUs (AMD EPYC).", "Together these used 8.2 vCPU-hours."]}}